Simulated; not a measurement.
{"formula": "YPSe2S2", "space_group": "P-1", "property": "large polarons", "method": {"name": "r²SCAN+rVV10, by Fröhlich's model and Feynman's solution of it, from the band masses, the Born charges and the vibrations at Γ, with the response to a field in r²SCAN", "program": "dft", "known_error": "In our tests on six simple semiconductors and halides, the electrons' coupling lay within 20% of the value that follows from measurements in five (listed by Devreese, arXiv:cond-mat/0004497) and was half of it in CuCl (whose measured phonon we took from memory), and holes, edges of d or f bands and compounds of Pb, Bi or Po weren't tested."}, "notes": ["Spin–orbit coupling is left out. Where an edge is made of the levels of Se, other than s levels, it can change that carrier's mass severalfold, and the other values change with the mass.", "Masses are in electron masses, at the polar phonons' energy from each band edge, and α is the Fröhlich coupling. The model leaves out short-range forces, which can trap a carrier whatever its α.", "Here k is in the reciprocal vectors of the cell that is given.", "The remaining notes are on the crystal's structure and ground state.", "The gap in r²SCAN+rVV10 is typically 20 to 30% too narrow, by our tests."], "values": {"electron_frohlich_coupling": 2.04, "electron_polaron_binding_meV": 41, "electron_polaron_mass_m_e": 1.2, "hole_frohlich_coupling": null, "hole_polaron_binding_meV": null, "hole_polaron_mass_m_e": null, "mean_longitudinal_polar_phonon_meV": 20}, "structure": {"cell": {"a": 6.489, "b": 6.548, "c": 7.028, "alpha": 88.51, "beta": 87.02, "gamma": 86.55}, "sites": [["Y", "2i", 0.2037, 0.2248, 0.0611], ["P", "2i", 0.2966, 0.7519, 0.7941], ["Se", "2i", 0.3724, 0.7629, 0.0995], ["Se", "2i", 0.4293, 0.2584, 0.393], ["S", "2i", 0.0972, 0.0034, 0.746], ["S", "2i", 0.1081, 0.5135, 0.7616]], "relaxed_in": "r²SCAN+rVV10", "starting_structure": "a calculated one from the Open Quantum Materials Database"}, "ground_state": {"method": "r²SCAN+rVV10", "program": "dft", "energy_above_hull_meV_per_atom": 5, "magnetic_order": "none"}, "notes_on_the_results": {"notes": ["ε∞ is 5.63 and ε₀ is 10.6, and 1/ε∞ − 1/ε₀, as a mean over directions, is 0.0776. The longitudinal polar modes that screen most lie between 7 and 66 meV. One mean stands for them only roughly.", "Electrons, at a point near k = (0.09, 0.03, 0.3): the conductivity mass is 0.77, and α uses ⟨√m⟩² = 0.84. Summed over the polar modes, α is 2.04, and with a mean phonon of 20 meV the length √(ħ/2mω) is 15.2 Å. The polaron is bound by 41.2 meV, and its mass is 1.2. By direction and band, the masses run from about 0.45 to 1.6 or more, so one mass stands for them only roughly. Another valley at the zone-boundary point k = (0.5, 0, 0.5), 0.12 eV further from the gap, is left out.", "Holes, at a point near k = (0.22, 0, 0.37): the conductivity mass is 1.4, and α uses ⟨√m⟩² = 1.6. Summed over the polar modes, α is 2.60, and with a mean phonon of 21 meV the length √(ħ/2mω) is 10.4 Å. The polaron is bound by 57.5 meV, and its mass is 2.9. With the band's anisotropy, the coupling is taken to add to the polaron's mass as α = 3.43 would in a round band. By direction and band, the masses run from about 0.79 to 8.2 or more, so one mass stands for them only roughly. None of these numbers for the holes counts as a value, since in r²SCAN+rVV10 another valley at Γ, or a flat stretch of the band, lies within 0.05 eV of their edge, and the model leaves that out."]}, "run_times": {"this_property": ["r²SCAN+rVV10 finite-difference Γ-point phonons with their ground state (12 atoms, 48 k-points): 2.9 min on 16 vCPUs (Intel Xeon).", "r²SCAN DFPT permittivity and Born charges with their ground state (12 atoms, 48 k-points, further k-points of its own for the field's response): 43 s on 16 vCPUs (Intel Xeon).", "r²SCAN+rVV10 single point with band energies, 2 runs (12 atoms, 36 k-points, bands at 393 k-points): 27 to 28 s each on 16 vCPUs (Intel Xeon).", "r²SCAN+rVV10 single point with band energies, 8 runs (12 atoms, 36 k-points): from 13 s to 20 s (both of those: bands at 7 k-points) on 4 vCPUs (Intel Xeon), summing to 2.2 min.", "Together these used 81 vCPU-minutes."]}}